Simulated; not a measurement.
{"formula": "La4As2O4S5", "space_group": "P1", "property": "Seebeck coefficient against doping and temperature", "of": {"carriers": "holes"}, "method": {"name": "Boltzmann equation at a constant relaxation time, on r²SCAN's bands with spin–orbit coupling", "program": "The DFT code and BoltzTraP2 26.3.1", "known_error": "In our only tests with gaps over 1 eV in r²SCAN, on three oxides and TiCoSb, whose gaps reach 2.2 eV, it fell short of all 14 measured coefficients, typically by a third. Our checks add no k-points between the lines that a note describes, so a value can occasionally be off by several times what they show, above all where many bands cross near an edge, as in a supercell."}, "notes": ["Each mass is that of one parabolic band with as many holes and the same conductivity or Seebeck coefficient.", "While one sign of carrier conducts, the coefficient depends on how the relaxation time changes with energy, and not on its length. The second set of values has scattering in proportion to the density of states, which in doped crystals missed measurements by more, nearly always falling short, and sometimes had the wrong sign.", "The highest power factor is sought among the dopings of 10¹⁷ to 10²¹ per cm³ that give the coefficient the carriers' own sign, and leave the Fermi level within 0.5 eV of the gap.", "Doping only moves the Fermi level in the static crystal's bands, which is crude at 10²¹ per cm³. Phonon drag and polarons are left out, and whether the crystal can be so doped or so heated isn't calculated.", "The remaining notes are on the crystal's structure and ground state.", "The gap in r²SCAN is typically 20 to 30% too narrow, by our tests."], "caution": "Some of these results are doubtful; see the notes after them.", "values": {"net_doping_per_cm3": [1e+18, 1e+19, 1e+20, 1e+21], "seebeck_coefficient_microvolt_per_K": {"300 K": [666, 468, 268, 71], "600 K": [711, 512, 313, 109], "900 K": [732, 533, 334, 128]}, "seebeck_coefficient_with_scattering_by_density_of_states_microvolt_per_K": {"300 K": [674, 476, 280, 104], "600 K": [734, 536, 338, 131], "900 K": [748, 549, 350, 136]}, "seebeck_coefficient_by_axis_microvolt_per_K": {"best conducting": {"300 K": [675, 477, 278, 80], "600 K": [719, 520, 321, 114], "900 K": [736, 538, 338, 129]}, "second": {"300 K": [629, 430, 228, -6], "600 K": [656, 457, 256, 45], "900 K": [689, 491, 292, 109]}, "third": {"300 K": [632, 433, 232, 12], "600 K": [672, 473, 274, 82], "900 K": [722, 523, 326, 152]}}, "conductivity_over_relaxation_time_1e18_per_ohm_m_s": {"300 K": [0.0081, 0.081, 0.81, 7.2], "600 K": [0.0074, 0.074, 0.74, 6.9], "900 K": [0.0069, 0.069, 0.69, 6.4]}, "conductivity_over_relaxation_time_by_axis_1e18_per_ohm_m_s": {"best conducting": {"300 K": [0.019, 0.19, 1.9, 19], "600 K": [0.019, 0.19, 1.9, 19], "900 K": [0.018, 0.18, 1.8, 17]}, "second": {"300 K": [0.0038, 0.038, 0.37, 1.8], "600 K": [0.0024, 0.024, 0.23, 1.3], "900 K": [0.0017, 0.017, 0.17, 1.1]}, "third": {"300 K": [0.0012, 0.012, 0.11, 0.62], "600 K": [0.0008, 0.0079, 0.077, 0.5], "900 K": [0.00065, 0.0065, 0.064, 0.52]}}, "undoped_seebeck_coefficient_microvolt_per_K": {"900 K": -128}, "undoped_seebeck_coefficient_with_scattering_by_density_of_states_microvolt_per_K": {"900 K": 176}, "undoped_seebeck_coefficient_by_axis_microvolt_per_K": {"best conducting": {"900 K": -26}, "second": {"900 K": -680}, "third": {"900 K": -258}}, "undoped_conductivity_over_relaxation_time_1e18_per_ohm_m_s": {"900 K": 3e-05}, "undoped_conductivity_over_relaxation_time_by_axis_1e18_per_ohm_m_s": {"best conducting": {"900 K": 7.3e-05}, "second": {"900 K": 1.3e-05}, "third": {"900 K": 3.2e-06}}, "undoped_carriers_of_each_sign_per_cm3": {"900 K": 2000000000000000.0}, "fermi_level_below_the_valence_band_top_eV": {"300 K": [-0.15, -0.09, -0.02, 0.08], "600 K": [-0.33, -0.21, -0.09, 0.08], "900 K": [-0.53, -0.35, -0.17, 0.06]}, "conductivity_mass_in_electron_masses": {"300 K": [3.5, 3.5, 3.5, 3.9], "600 K": [3.8, 3.8, 3.8, 4.1], "900 K": [4.1, 4.1, 4.1, 4.4]}, "seebeck_mass_in_electron_masses": {"300 K": [3.8, 3.8, 3.7, 2.4], "600 K": [2.7, 2.7, 2.6, 2.0], "900 K": [2.1, 2.1, 2.1, 1.6]}, "highest_power_factor_over_relaxation_time_1e10_W_per_m_K2_s": {"300 K": 7.1, "600 K": 11, "900 K": 12}, "doping_at_that_power_factor_per_cm3": {"300 K": 3e+20, "600 K": 4e+20, "900 K": 5e+20}, "seebeck_coefficient_at_that_power_factor_microvolt_per_K": {"300 K": 178, "600 K": 185, "900 K": 188}, "gap_of_these_bands_eV": 2.03}, "structure": {"cell": {"a": 4.19, "b": 8.306, "c": 9.572, "alpha": 100.17, "beta": 104.66, "gamma": 92.24}, "sites": [["La", "1a", 0, 0, 0], ["La", "1a", 0.0089, 0.4961, 0.9889], ["La", "1a", 0.3453, 0.1878, 0.7309], ["La", "1a", 0.3503, 0.6951, 0.7333], ["As", "1a", 0.6344, 0.9479, 0.3474], ["As", "1a", 0.9014, 0.3907, 0.369], ["O", "1a", 0.4285, 0.4695, 0.8575], ["O", "1a", 0.4327, 0.9724, 0.8719], ["O", "1a", 0.926, 0.2172, 0.8624], ["O", "1a", 0.9342, 0.7253, 0.8667], ["S", "1a", 0.086, 0.1383, 0.3808], ["S", "1a", 0.5248, 0.2996, 0.1539], ["S", "1a", 0.7236, 0.7532, 0.1745], ["S", "1a", 0.7192, 0.423, 0.5729], ["S", "1a", 0.781, 0.8895, 0.5735]], "relaxed_in": "r²SCAN", "starting_structure": "a calculated one from the Materials Project"}, "ground_state": {"method": "r²SCAN", "program": "dft", "energy_above_hull_meV_per_atom": 47, "magnetic_order": "none"}, "notes_on_the_results": {"notes": ["The bands have a gap of 2.03 eV, against a gap of 2.04 eV without spin–orbit coupling. r²SCAN puts empty f bands too low and filled ones too high, so these results would be unreliable if the narrow f bands of La lay near a band edge, which this calculation doesn't tell.", "Within 0.3 eV of their top, the valence bands have maxima at the zone-boundary point k = (0.5, −0.5, 0) (one valley) and at Γ (one valley, 0.25 eV lower). Here k is in the reciprocal axes of the conventional cell. Valleys with a barrier of under 15 meV between them count as one. Where two bands cross, the interpolation can make the crossing look like a valley.", "The sums count the calculated bands' states within 1.2 eV of the band edges, with BoltzTraP2's limit on the Fermi function's argument (fd._FD_XMAX) set to 60. For the second set, our script finds the mean squared velocity at each energy in bins of 0.005 meV, on up to eight randomly shifted k-meshes.", "BoltzTraP2 interpolated the bands from 836 k-points that symmetry leaves distinct, and misses further points near the edges by about 1 meV. The crystal's lattice planes lie up to 9.1 Å apart, so each k-point near a band edge was put on a line of 16 across the zone, at right angles to those planes. As a check, the sums were repeated with lines of half as many, and with a Fourier series that is smoother from one line to the next, each time with other random shifts. That changes the given tables of Seebeck coefficients and conductivities by 1% or less, with a coefficient's size taken as at least 86 μV/K and at most 500.", "The undoped values hang on the gap, and the coefficient above all on the assumption that electrons and holes have the same relaxation time. At 900 K the two sets disagree even in its sign, so the bands alone don't settle it. At 900 K they hold only for a perfect crystal, since a real one's defects can outnumber so few carriers. At 300 and 600 K so few carriers cross the gap that they aren't given.", "The values without an axis are for grains of all orientations side by side. In so low a symmetry the axes are the conductivity's principal ones, which are found anew at each doping and temperature. It can conduct under 5% as well along the third as it does at best, so the coefficient there is of little use.", "The remaining notes are on the crystal's structure and ground state.", "The crystal's relaxation moved far from the starting structure."]}, "run_times": {"this_property": ["r²SCAN+SOC single point with band energies, 3 runs (15 atoms, 30 k-points): from 53 s (bands at 74 k-points) to 95 s (bands at 142 k-points) on 16 vCPUs (AMD EPYC), summing to 3.9 min.", "r²SCAN+SOC single point with band energies, 3 runs (15 atoms, 30 k-points): from 3.9 min to 7.0 min (both of those: bands at 174 k-points) on 16 vCPUs (Intel Xeon), summing to 15 min.", "BoltzTraP2, band interpolation and Boltzmann transport, 3 runs (15 atoms, 20 bands): from 24 s (420 irreducible k-points) to 36 s (836 irreducible k-points) on 4 vCPUs (AMD EPYC), summing to 90 s.", "BoltzTraP2, band interpolation and search for valleys (15 atoms, 20 bands, 319 irreducible k-points): 3 s on 4 vCPUs (AMD EPYC).", "Together these used 5.2 vCPU-hours."]}}